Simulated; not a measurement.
{"formula": "Pd5PtZn6", "space_group": "Immm", "property": "plasma frequency and Fermi velocity", "method": {"name": "r²SCAN", "program": "The DFT code and BoltzTraP2 26.3.1", "known_error": "In our tests on 28 metals, its plasma frequencies missed the measured ones by 13% in the median and were mostly too high, most of all in the magnets Fe and FeSn, at 1.7 and 2.6 times the measured."}, "notes": ["BoltzTraP2 interpolated the bands from 1513 irreducible k-points. The sums over the Fermi surface are at 300 K, without spin–orbit coupling. The plasma frequency is Drude's, unscreened. All electrons are taken to have one mean free path λ, which isn't calculated. Correlations that make electrons heavier are left out."], "values": {"plasma_frequency_eV": 6.6, "rms_fermi_velocity_1e5_m_per_s": 9.15, "resistivity_times_mean_free_path_1e-16_ohm_m2": 10.9, "lowest_plasma_frequency_eV": 5.36, "highest_plasma_frequency_eV": 7.2, "resistivity_times_mean_free_path_along_best_axis_1e-16_ohm_m2": 8.73, "resistivity_times_mean_free_path_along_worst_axis_1e-16_ohm_m2": 17.9}, "structure": {"cell": {"a": 4.381, "b": 5.814, "c": 13.148}, "sites": [["Pd", "2a", 0, 0, 0], ["Pd", "4i", 0, 0, 0.3317], ["Pd", "4j", 0.5, 0, 0.1674], ["Pt", "2d", 0.5, 0, 0.5], ["Zn", "4h", 0, 0.2494, 0.5], ["Zn", "8l", 0, 0.2503, 0.1663]], "relaxed_in": "r²SCAN", "starting_structure": "a calculated one from the Alexandria database"}, "ground_state": {"method": "r²SCAN", "program": "dft", "energy_above_hull_meV_per_atom": 9, "magnetic_order": "none"}, "notes_on_the_results": {"notes": ["The plasma frequency is 7.20 eV along a, 7.07 along c and 5.36 along b, with a root mean square of 6.60. On their own k-mesh, these sums have 0.28 states per eV and atom at the Fermi level.", "The resistivity times λ is 8.73 × 10⁻¹⁶ Ω m² along a, 9.58 along c and 17.9 along b, with a harmonic mean of 10.9."]}, "run_times": {"this_property": ["r²SCAN single point with band energies, 8 runs (12 atoms, 243 k-points): from 10 s (bands at 93 k-points) to 25 s (bands at 320 k-points) on 16 vCPUs (AMD EPYC), summing to 2.7 min.", "BoltzTraP2, band interpolation and Boltzmann transport, 4 runs (12 atoms, 7 bands): from 13 s (221 irreducible k-points) to 22 s (1,513 irreducible k-points) on 4 vCPUs (AMD EPYC), summing to 63 s.", "Together these used 48 vCPU-minutes."]}}